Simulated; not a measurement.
{"material": "amorphous Si₀.₆In₀.₄O₁.₈ on 4H-SiC", "family": "amorphous insulators on GaN and silicon carbide", "design": {"channel": "4H-SiC", "host": "Si", "guest": "In", "share": 0.4, "nitrogen": 0}, "what": "one periodic stack of amorphous Si₀.₆In₀.₄O₁.₈ and 4H-SiC(0001), with two interfaces", "formula": "In16C120H24O84Si144", "method": "Quenched from the melt with the learned potential PET-MAD, and partly relaxed in r²SCAN with the channel's inner planes held. The barriers use this stack's line-up, HSE06 edges for the channel, and dielectric-dependent PBE0 edges for the vibrating glass. The channel is two mirrored halves, whose backs are capped with hydrogen and face each other across a gap.", "check_against_measurements": {"summary": "Barriers for holes were compared with 18 photoemission values from three groups, mostly of simple oxides on GaN. A change of insulator within one group's values was 0.63 eV off, against 1.03 eV for predicting no change, but among the metal oxides alone it was hardly better than predicting no change. Barriers for electrons failed the same check (1.6 eV off, no better than no change), and oxynitrides, the interface's own dipole and the other properties are unchecked.", "properties": {"barrier for holes": {"bar": "missed, with an error in a change of 0.63 eV, where 0.5 was allowed and predicting no change gives 1.03", "least_change_taken_as_resolved": "0.65 eV"}}, "failed": {"barrier for electrons": "an error in a change of 1.63 eV, against a bar of 0.50 and 1.60 for predicting no change"}}, "known_limit": "Against 12 measured cases on GaN and SiC, ten of this method's conduction edges were within about 0.8 eV, as often high as low. MgO's was about 3 eV too low, and that of an oxide of Al and Ti 1.5 eV too high. So a change in the barrier for electrons between insulators was no better than predicting none.", "caveats": ["By our own rule, a cell is partly crystallised if its cations' strongest Bragg peak is over half a perfect crystal's. Glassy ones have 0.15 to 0.4 of it, and some lie between.", "The hybrid's gaps of these glasses can miss those of real films by about 2 eV either way. Silica's is 9.9 eV against a measured 8.9 (Afanas'ev and Stesmans, 2000), and MgO's barriers on GaN are 2.3 eV for holes and 0.1 for electrons, against a measured 1.2 and 2.8 (Supardan and colleagues, 2019)."], "against_photoemission": "This very pair wasn't compared. In the check's SiO₂ on 4H-SiC, the insulator's conduction edge over the channel's valence edge is 0.13 eV above one group's measured value, and the barrier for holes is 0.88 eV above one group's measured value. This design may miss by another amount.", "quench_ps": 13.8, "partly_crystallised": false, "strongest_bragg_peak_of_the_cations": 0.17, "barriers_ev": {"electrons": -0.361, "holes": 2.981}, "r2scan_gap_at_one_k_point_ev": 1.438, "largest_force_left_ev_angstrom": 0.055, "structure_from_learned_potential": {"lattice_angstrom": [[9.228, 5.328, 0.0], [-9.228, 5.328, 0.0], [0.0, 0.0, 47.124]], "sites_fractional": [["Si", 0.0034, 0.5071, 0.5809], ["Si", 0.1682, 0.8353, 0.5804], ["Si", 0.003, 0.0015, 0.5834], ["Si", 0.1672, 0.3337, 0.5836], ["Si", 0.3318, 0.6671, 0.5804], ["Si", 0.3324, 0.1674, 0.5833], ["Si", 0.5018, 0.502, 0.5842], ["Si", 0.6696, 0.8367, 0.5829], ["Si", 0.4969, 0.9959, 0.5803], ["Si", 0.6602, 0.3272, 0.5807], ["Si", 0.8328, 0.6615, 0.5799], ["Si", 0.8341, 0.1754, 0.583], ["C", 0.1676, 0.6695, 0.5666], ["C", 0.3338, 0.0024, 0.5679], ["C", 0.1665, 0.1671, 0.5689], ["C", 0.3349, 0.5005, 0.5696], ["C", 0.5022, 0.8322, 0.5678], ["C", 0.4981, 0.3353, 0.569], ["C", 0.6677, 0.668, 0.5693], ["C", 0.8361, 0.0056, 0.5701], ["C", 0.6642, 0.1633, 0.5679], ["C", 0.8308, 0.4953, 0.5675], ["C", 0.9993, 0.8327, 0.5686], ["C", 0.0025, 0.338, 0.5692], ["Si", 0.1668, 0.667, 0.5275], ["Si", 0.3334, 0.0008, 0.5281], ["Si", 0.1665, 0.1667, 0.5289], ["Si", 0.3338, 0.4996, 0.5289], ["Si", 0.5008, 0.8331, 0.528], ["Si", 0.4991, 0.3339, 0.5287], ["Si", 0.6661, 0.6666, 0.5286], ["Si", 0.834, 0.0015, 0.5291], ["Si", 0.6662, 0.1657, 0.528], ["Si", 0.8328, 0.4989, 0.5278], ["Si", 0.0001, 0.8337, 0.5283], ["Si", 0.0006, 0.3339, 0.5287], ["C", 0.1667, 0.5, 0.5149], ["C", 0.3333, 0.8333, 0.5149], ["C", 0.1667, 1.0, 0.5149], ["C", 0.3333, 0.3333, 0.5149], ["C", 0.5, 0.6667, 0.5149], ["C", 0.5, 0.1667, 0.5149], ["C", 0.6667, 0.5, 0.5149], ["C", 0.8333, 0.8333, 0.5149], ["C", 0.6667, 1.0, 0.5149], ["C", 0.8333, 0.3333, 0.5149], ["C", 0.0, 0.6667, 0.5149], ["C", 0.0, 0.1667, 0.5149], ["Si", 0.1667, 0.5, 0.4747], ["Si", 0.3333, 0.8333, 0.4747], ["Si", 0.1667, 1.0, 0.4747], ["Si", 0.3333, 0.3333, 0.4747], ["Si", 0.5, 0.6667, 0.4747], ["Si", 0.5, 0.1667, 0.4747], ["Si", 0.6667, 0.5, 0.4747], ["Si", 0.8333, 0.8333, 0.4747], ["Si", 0.6667, 1.0, 0.4747], ["Si", 0.8333, 0.3333, 0.4747], ["Si", 0.0, 0.6667, 0.4747], ["Si", 0.0, 0.1667, 0.4747], ["C", 0.1667, 0.6667, 0.4613], ["C", 0.3333, 0.0, 0.4613], ["C", 0.1667, 0.1667, 0.4613], ["C", 0.3333, 0.5, 0.4613], ["C", 0.5, 0.8333, 0.4613], ["C", 0.5, 0.3333, 0.4613], ["C", 0.6667, 0.6667, 0.4613], ["C", 0.8333, 0.0, 0.4613], ["C", 0.6667, 0.1667, 0.4613], ["C", 0.8333, 0.5, 0.4613], ["C", 0.0, 0.8333, 0.4613], ["C", 0.0, 0.3333, 0.4613], ["Si", 0.1667, 0.6667, 0.4212], ["Si", 0.3333, 0.0, 0.4212], ["Si", 0.1667, 0.1667, 0.4212], ["Si", 0.3333, 0.5, 0.4212], ["Si", 0.5, 0.8333, 0.4212], ["Si", 0.5, 0.3333, 0.4212], ["Si", 0.6667, 0.6667, 0.4212], ["Si", 0.8333, 0.0, 0.4212], ["Si", 0.6667, 0.1667, 0.4212], ["Si", 0.8333, 0.5, 0.4212], ["Si", 0.0, 0.8333, 0.4212], ["Si", 0.0, 0.3333, 0.4212], ["C", 1.0, 0.5, 0.408], ["C", 0.1667, 0.8333, 0.408], ["C", 0.0, 0.0, 0.408], ["C", 0.1667, 0.3333, 0.408], ["C", 0.3333, 0.6667, 0.408], ["C", 0.3333, 0.1667, 0.408], ["C", 0.5, 0.5, 0.408], ["C", 0.6667, 0.8333, 0.408], ["C", 0.5, 1.0, 0.408], ["C", 0.6667, 0.3333, 0.408], ["C", 0.8333, 0.6667, 0.408], ["C", 0.8333, 0.1667, 0.408], ["Si", 1.0, 0.5, 0.3678], ["Si", 0.1667, 0.8333, 0.3678], ["Si", 0.0, 0.0, 0.3678], ["Si", 0.1667, 0.3333, 0.3678], ["Si", 0.3333, 0.6667, 0.3678], ["Si", 0.3333, 0.1667, 0.3678], ["Si", 0.5, 0.5, 0.3678], ["Si", 0.6667, 0.8333, 0.3678], ["Si", 0.5, 1.0, 0.3678], ["Si", 0.6667, 0.3333, 0.3678], ["Si", 0.8333, 0.6667, 0.3678], ["Si", 0.8333, 0.1667, 0.3678], ["C", 0.1667, 0.6667, 0.3544], ["C", 0.3333, 0.0, 0.3544], ["C", 0.1667, 0.1667, 0.3544], ["C", 0.3333, 0.5, 0.3544], ["C", 0.5, 0.8333, 0.3544], ["C", 0.5, 0.3333, 0.3544], ["C", 0.6667, 0.6667, 0.3544], ["C", 0.8333, 0.0, 0.3544], ["C", 0.6667, 0.1667, 0.3544], ["C", 0.8333, 0.5, 0.3544], ["C", 0.0, 0.8333, 0.3544], ["C", 0.0, 0.3333, 0.3544], ["H", 0.1667, 0.6667, 0.3317], ["H", 0.3333, 0.0, 0.3317], ["H", 0.1667, 0.1667, 0.3317], ["H", 0.3333, 0.5, 0.3317], ["H", 0.5, 0.8333, 0.3317], ["H", 0.5, 0.3333, 0.3317], ["H", 0.6667, 0.6667, 0.3317], ["H", 0.8333, 0.0, 0.3317], ["H", 0.6667, 0.1667, 0.3317], ["H", 0.8333, 0.5, 0.3317], ["H", 0.0, 0.8333, 0.3317], ["H", 0.0, 0.3333, 0.3317], ["Si", 0.9971, 0.5037, 0.0006], ["Si", 0.16, 0.835, 0.9993], ["Si", 0.9986, 0.0049, 0.9992], ["Si", 0.1692, 0.3366, 0.9998], ["Si", 0.3261, 0.661, 0.9987], ["Si", 0.3367, 0.1732, 0.9974], ["Si", 0.5016, 0.5074, 0.0007], ["Si", 0.6705, 0.8393, 0.0005], ["Si", 0.4992, 0.0024, 0.0068], ["Si", 0.667, 0.3437, 0.0002], ["Si", 0.8328, 0.671, 0.9997], ["Si", 0.8337, 0.1693, 0.9985], ["C", 0.1663, 0.6708, 0.0128], ["C", 0.3317, 0.0032, 0.012], ["C", 0.1702, 0.1699, 0.0123], ["C", 0.3324, 0.5028, 0.0141], ["C", 0.4963, 0.8324, 0.012], ["C", 0.4984, 0.3363, 0.0131], ["C", 0.6679, 0.6724, 0.0142], ["C", 0.833, 0.0055, 0.014], ["C", 0.6663, 0.1718, 0.0125], ["C", 0.8327, 0.5039, 0.0142], ["C", 0.9989, 0.8376, 0.0135], ["C", 0.9999, 0.3358, 0.0126], ["Si", 0.1663, 0.667, 0.0531], ["Si", 0.3322, 0.0008, 0.0536], ["Si", 0.1678, 0.1676, 0.0527], ["Si", 0.3328, 0.5003, 0.0535], ["Si", 0.499, 0.8319, 0.0537], ["Si", 0.4992, 0.3339, 0.0532], ["Si", 0.6676, 0.6679, 0.0535], ["Si", 0.8341, 0.001, 0.0533], ["Si", 0.6675, 0.1682, 0.0538], ["Si", 0.8331, 0.501, 0.0536], ["Si", 0.9992, 0.8337, 0.0532], ["Si", 0.0002, 0.3334, 0.0529], ["C", 0.1667, 0.5, 0.0667], ["C", 0.3333, 0.8333, 0.0667], ["C", 0.1667, 1.0, 0.0667], ["C", 0.3333, 0.3333, 0.0667], ["C", 0.5, 0.6667, 0.0667], ["C", 0.5, 0.1667, 0.0667], ["C", 0.6667, 0.5, 0.0667], ["C", 0.8333, 0.8333, 0.0667], ["C", 0.6667, 1.0, 0.0667], ["C", 0.8333, 0.3333, 0.0667], ["C", 0.0, 0.6667, 0.0667], ["C", 0.0, 0.1667, 0.0667], ["Si", 0.1667, 0.5, 0.1069], ["Si", 0.3333, 0.8333, 0.1069], ["Si", 0.1667, 1.0, 0.1069], ["Si", 0.3333, 0.3333, 0.1069], ["Si", 0.5, 0.6667, 0.1069], ["Si", 0.5, 0.1667, 0.1069], ["Si", 0.6667, 0.5, 0.1069], ["Si", 0.8333, 0.8333, 0.1069], ["Si", 0.6667, 1.0, 0.1069], ["Si", 0.8333, 0.3333, 0.1069], ["Si", 0.0, 0.6667, 0.1069], ["Si", 0.0, 0.1667, 0.1069], ["C", 0.1667, 0.6667, 0.1202], ["C", 0.3333, 0.0, 0.1202], ["C", 0.1667, 0.1667, 0.1202], ["C", 0.3333, 0.5, 0.1202], ["C", 0.5, 0.8333, 0.1202], ["C", 0.5, 0.3333, 0.1202], ["C", 0.6667, 0.6667, 0.1202], ["C", 0.8333, 0.0, 0.1202], ["C", 0.6667, 0.1667, 0.1202], ["C", 0.8333, 0.5, 0.1202], ["C", 0.0, 0.8333, 0.1202], ["C", 0.0, 0.3333, 0.1202], ["Si", 0.1667, 0.6667, 0.1603], ["Si", 0.3333, 0.0, 0.1603], ["Si", 0.1667, 0.1667, 0.1603], ["Si", 0.3333, 0.5, 0.1603], ["Si", 0.5, 0.8333, 0.1603], ["Si", 0.5, 0.3333, 0.1603], ["Si", 0.6667, 0.6667, 0.1603], ["Si", 0.8333, 0.0, 0.1603], ["Si", 0.6667, 0.1667, 0.1603], ["Si", 0.8333, 0.5, 0.1603], ["Si", 0.0, 0.8333, 0.1603], ["Si", 0.0, 0.3333, 0.1603], ["C", 1.0, 0.5, 0.1735], ["C", 0.1667, 0.8333, 0.1735], ["C", 0.0, 0.0, 0.1735], ["C", 0.1667, 0.3333, 0.1735], ["C", 0.3333, 0.6667, 0.1735], ["C", 0.3333, 0.1667, 0.1735], ["C", 0.5, 0.5, 0.1735], ["C", 0.6667, 0.8333, 0.1735], ["C", 0.5, 1.0, 0.1735], ["C", 0.6667, 0.3333, 0.1735], ["C", 0.8333, 0.6667, 0.1735], ["C", 0.8333, 0.1667, 0.1735], ["Si", 1.0, 0.5, 0.2137], ["Si", 0.1667, 0.8333, 0.2137], ["Si", 0.0, 0.0, 0.2137], ["Si", 0.1667, 0.3333, 0.2137], ["Si", 0.3333, 0.6667, 0.2137], ["Si", 0.3333, 0.1667, 0.2137], ["Si", 0.5, 0.5, 0.2137], ["Si", 0.6667, 0.8333, 0.2137], ["Si", 0.5, 1.0, 0.2137], ["Si", 0.6667, 0.3333, 0.2137], ["Si", 0.8333, 0.6667, 0.2137], ["Si", 0.8333, 0.1667, 0.2137], ["C", 0.1667, 0.6667, 0.2271], ["C", 0.3333, 0.0, 0.2271], ["C", 0.1667, 0.1667, 0.2271], ["C", 0.3333, 0.5, 0.2271], ["C", 0.5, 0.8333, 0.2271], ["C", 0.5, 0.3333, 0.2271], ["C", 0.6667, 0.6667, 0.2271], ["C", 0.8333, 0.0, 0.2271], ["C", 0.6667, 0.1667, 0.2271], ["C", 0.8333, 0.5, 0.2271], ["C", 0.0, 0.8333, 0.2271], ["C", 0.0, 0.3333, 0.2271], ["H", 0.1667, 0.6667, 0.2498], ["H", 0.3333, 0.0, 0.2498], ["H", 0.1667, 0.1667, 0.2498], ["H", 0.3333, 0.5, 0.2498], ["H", 0.5, 0.8333, 0.2498], ["H", 0.5, 0.3333, 0.2498], ["H", 0.6667, 0.6667, 0.2498], ["H", 0.8333, 0.0, 0.2498], ["H", 0.6667, 0.1667, 0.2498], ["H", 0.8333, 0.5, 0.2498], ["H", 0.0, 0.8333, 0.2498], ["H", 0.0, 0.3333, 0.2498], ["Si", 0.5274, 0.5502, 0.6532], ["O", 0.431, 0.5882, 0.7247], ["O", 0.2858, 0.9794, 0.9201], ["O", 0.9648, 0.2863, 0.6824], ["Si", 0.3199, 0.8245, 0.6286], ["O", 0.4803, 0.1206, 0.7714], ["O", 0.7331, 0.1291, 0.7831], ["O", 0.8208, 0.1684, 0.9645], ["O", 0.4015, 0.7071, 0.8702], ["O", 0.0712, 0.2611, 0.8006], ["O", 0.7275, 0.8291, 0.9118], ["In", 0.2182, 0.2162, 0.6445], ["O", 0.9798, 0.6638, 0.8162], ["O", 0.8245, 0.2739, 0.8821], ["Si", 0.4371, 0.4245, 0.9037], ["O", 0.8364, 0.4501, 0.9214], ["In", 0.3938, 0.8772, 0.8547], ["O", 0.3326, 0.1641, 0.6175], ["Si", 0.002, 0.4116, 0.7062], ["O", 0.5521, 0.2083, 0.9231], ["O", 0.1846, 0.8358, 0.6154], ["O", 0.2723, 0.237, 0.8261], ["O", 0.0712, 0.2825, 0.8574], ["In", 0.2378, 0.0631, 0.8551], ["O", 0.5665, 0.6272, 0.7753], ["In", 0.9007, 0.9001, 0.8851], ["O", 0.6686, 0.5918, 0.7259], ["O", 0.825, 0.4231, 0.6534], ["O", 0.5648, 0.8831, 0.6958], ["O", 0.3515, 0.1704, 0.9624], ["Si", 0.2953, 0.7473, 0.78], ["O", 0.8646, 0.4385, 0.7126], ["In", 0.4491, 0.3936, 0.7162], ["O", 0.4767, 0.6673, 0.6585], ["Si", 0.3793, 0.1469, 0.9289], ["Si", 0.6786, 0.9686, 0.7205], ["O", 0.696, 0.6292, 0.6649], ["O", 0.821, 0.4829, 0.7751], ["O", 0.1344, 0.0041, 0.755], ["Si", 0.1746, 0.3173, 0.83], ["O", 0.2021, 0.9633, 0.8122], ["O", 0.5106, 0.5061, 0.6192], ["O", 0.0318, 0.79, 0.7184], ["In", 0.8438, 0.0223, 0.9397], ["O", 0.7122, 0.5852, 0.8144], ["O", 0.3207, 0.6843, 0.6146], ["Si", 0.5569, 0.0364, 0.7891], ["O", 0.328, 0.9758, 0.7242], ["O", 0.2598, 0.7545, 0.814], ["O", 0.6651, 0.8449, 0.742], ["Si", 0.9417, 0.122, 0.6845], ["O", 0.3668, 0.5031, 0.9214], ["In", 0.6694, 0.6755, 0.9427], ["O", 0.3091, 0.6354, 0.9639], ["O", 0.4412, 0.09, 0.8673], ["Si", 0.1262, 0.8483, 0.9313], ["O", 0.0082, 0.8816, 0.9191], ["Si", 0.1348, 0.7969, 0.8235], ["Si", 0.9138, 0.5772, 0.6368], ["In", 0.6606, 0.2121, 0.8529], ["O", 0.8303, 0.6695, 0.9657], ["O", 0.6487, 0.3066, 0.6149], ["O", 0.9686, 0.7026, 0.6609], ["O", 0.1892, 0.7864, 0.7627], ["Si", 0.0031, 0.5272, 0.9325], ["O", 0.8357, 0.6456, 0.6151], ["Si", 0.4266, 0.5965, 0.8512], ["O", 0.4581, 0.4873, 0.8718], ["O", 0.3413, 0.2482, 0.9075], ["O", 0.8321, 0.9934, 0.6628], ["O", 0.167, 0.334, 0.6177], ["In", 0.8515, 0.6246, 0.701], ["O", 0.0011, 0.3418, 0.7386], ["In", 0.6081, 0.9311, 0.6517], ["O", 0.6698, 0.3604, 0.9662], ["Si", 0.2443, 0.488, 0.9437], ["O", 0.7732, 0.3838, 0.8276], ["O", 0.7927, 0.8586, 0.7986], ["O", 0.0118, 0.9943, 0.618], ["O", 0.0922, 0.6901, 0.9207], ["O", 0.933, 0.1101, 0.8999], ["O", 0.1006, 0.1386, 0.681], ["In", 0.8546, 0.8266, 0.6431], ["O", 0.5042, 0.5175, 0.9671], ["In", 0.1841, 0.3917, 0.7618], ["O", 0.1562, 0.8476, 0.9654], ["O", 0.0204, 0.9923, 0.8512], ["In", 0.3596, 0.6861, 0.6911], ["O", 0.9969, 0.0182, 0.9658], ["O", 0.6703, 0.8474, 0.9662], ["O", 0.5595, 0.6952, 0.83], ["Si", 0.6724, 0.3719, 0.9323], ["O", 0.1055, 0.4594, 0.9244], ["Si", 0.9108, 0.1931, 0.8729], ["O", 0.6515, 0.1391, 0.6604], ["O", 0.3486, 0.8334, 0.6615], ["In", 0.7949, 0.3142, 0.7525], ["In", 0.8638, 0.0635, 0.8089], ["O", 0.2727, 0.5945, 0.7731], ["O", 0.1735, 0.828, 0.8576], ["Si", 0.6621, 0.6972, 0.8041], ["Si", 0.1596, 0.8847, 0.7394], ["O", 0.6775, 0.8384, 0.6177], ["O", 0.4738, 0.9657, 0.6153], ["O", 0.6013, 0.4696, 0.9175], ["O", 0.7985, 0.0809, 0.8485], ["O", 0.4194, 0.3974, 0.6711], ["Si", 0.7368, 0.2623, 0.6378], ["O", 0.9947, 0.5156, 0.9667], ["O", 0.8253, 0.2035, 0.6172], ["O", 0.538, 0.2653, 0.7236], ["O", 0.4669, 0.8731, 0.7765], ["O", 0.2882, 0.4889, 0.8312], ["Si", 0.8203, 0.5226, 0.8082], ["Si", 0.5882, 0.6702, 0.7421], ["O", 0.3208, 0.3137, 0.755], ["O", 0.8501, 0.0641, 0.7144], ["O", 0.1509, 0.5551, 0.7007], ["O", 0.1851, 0.3503, 0.9653], ["Si", 0.4805, 0.1053, 0.7348], ["In", 0.2706, 0.1406, 0.7843], ["O", 0.5385, 0.0312, 0.8229], ["O", 0.0094, 0.5398, 0.6151], ["O", 0.6274, 0.0867, 0.7319]]}, "structure_after_r2scan": {"lattice_angstrom": [[9.228, 5.328, 0.0], [-9.228, 5.328, 0.0], [0.0, 0.0, 47.124]], "sites_fractional": [["Si", 0.0028, 0.5039, 0.5803], ["Si", 0.1681, 0.8327, 0.5803], ["Si", 0.0021, 0.9985, 0.5831], ["Si", 0.1665, 0.3306, 0.5835], ["Si", 0.3315, 0.6646, 0.5801], ["Si", 0.3326, 0.1643, 0.5826], ["Si", 0.5012, 0.4982, 0.5836], ["Si", 0.6683, 0.8333, 0.5825], ["Si", 0.4966, 0.9937, 0.5799], ["Si", 0.6608, 0.3255, 0.5805], ["Si", 0.8326, 0.6588, 0.5795], ["Si", 0.8333, 0.1722, 0.5826], ["C", 0.167, 0.6668, 0.5665], ["C", 0.3334, 0.9995, 0.5676], ["C", 0.166, 0.1644, 0.5688], ["C", 0.3343, 0.498, 0.5696], ["C", 0.5018, 0.83, 0.5677], ["C", 0.4985, 0.3326, 0.5687], ["C", 0.6675, 0.6654, 0.5692], ["C", 0.8352, 0.0028, 0.5701], ["C", 0.6638, 0.1613, 0.5678], ["C", 0.8306, 0.4932, 0.5674], ["C", 0.999, 0.8303, 0.5687], ["C", 0.0018, 0.3351, 0.5692], ["Si", 0.1666, 0.6666, 0.5274], ["Si", 0.3333, 0.0003, 0.5279], ["Si", 0.1663, 0.1662, 0.5288], ["Si", 0.3335, 0.4992, 0.5288], ["Si", 0.5008, 0.8327, 0.5279], ["Si", 0.4993, 0.3333, 0.5285], ["Si", 0.6662, 0.6662, 0.5285], ["Si", 0.8339, 0.0011, 0.529], ["Si", 0.666, 0.1653, 0.5279], ["Si", 0.8326, 0.4984, 0.5277], ["Si", 0.0002, 0.8333, 0.5282], ["Si", 0.0005, 0.3335, 0.5286], ["C", 0.1667, 0.5, 0.5149], ["C", 0.3333, 0.8333, 0.5149], ["C", 0.1667, 1.0, 0.5149], ["C", 0.3333, 0.3333, 0.5149], ["C", 0.5, 0.6667, 0.5149], ["C", 0.5, 0.1667, 0.5149], ["C", 0.6667, 0.5, 0.5149], ["C", 0.8333, 0.8333, 0.5149], ["C", 0.6667, 1.0, 0.5149], ["C", 0.8333, 0.3333, 0.5149], ["C", 0.0, 0.6667, 0.5149], ["C", 0.0, 0.1667, 0.5149], ["Si", 0.1667, 0.5, 0.4747], ["Si", 0.3333, 0.8333, 0.4747], ["Si", 0.1667, 1.0, 0.4747], ["Si", 0.3333, 0.3333, 0.4747], ["Si", 0.5, 0.6667, 0.4747], ["Si", 0.5, 0.1667, 0.4747], ["Si", 0.6667, 0.5, 0.4747], ["Si", 0.8333, 0.8333, 0.4747], ["Si", 0.6667, 1.0, 0.4747], ["Si", 0.8333, 0.3333, 0.4747], ["Si", 0.0, 0.6667, 0.4747], ["Si", 0.0, 0.1667, 0.4747], ["C", 0.1667, 0.6667, 0.4613], ["C", 0.3333, 0.0, 0.4613], ["C", 0.1667, 0.1667, 0.4613], ["C", 0.3333, 0.5, 0.4613], ["C", 0.5, 0.8333, 0.4613], ["C", 0.5, 0.3333, 0.4613], ["C", 0.6667, 0.6667, 0.4613], ["C", 0.8333, 0.0, 0.4613], ["C", 0.6667, 0.1667, 0.4613], ["C", 0.8333, 0.5, 0.4613], ["C", 0.0, 0.8333, 0.4613], ["C", 0.0, 0.3333, 0.4613], ["Si", 0.1667, 0.6667, 0.4212], ["Si", 0.3333, 0.0, 0.4212], ["Si", 0.1667, 0.1667, 0.4212], ["Si", 0.3333, 0.5, 0.4212], ["Si", 0.5, 0.8333, 0.4212], ["Si", 0.5, 0.3333, 0.4212], ["Si", 0.6667, 0.6667, 0.4212], ["Si", 0.8333, 0.0, 0.4212], ["Si", 0.6667, 0.1667, 0.4212], ["Si", 0.8333, 0.5, 0.4212], ["Si", 0.0, 0.8333, 0.4212], ["Si", 0.0, 0.3333, 0.4212], ["C", 1.0, 0.5, 0.408], ["C", 0.1667, 0.8333, 0.408], ["C", 0.0, 0.0, 0.408], ["C", 0.1667, 0.3333, 0.408], ["C", 0.3333, 0.6667, 0.408], ["C", 0.3333, 0.1667, 0.408], ["C", 0.5, 0.5, 0.408], ["C", 0.6667, 0.8333, 0.408], ["C", 0.5, 1.0, 0.408], ["C", 0.6667, 0.3333, 0.408], ["C", 0.8333, 0.6667, 0.408], ["C", 0.8333, 0.1667, 0.408], ["Si", 1.0, 0.5, 0.3678], ["Si", 0.1667, 0.8333, 0.3678], ["Si", 0.0, 0.0, 0.3678], ["Si", 0.1667, 0.3333, 0.3678], ["Si", 0.3333, 0.6667, 0.3678], ["Si", 0.3333, 0.1667, 0.3678], ["Si", 0.5, 0.5, 0.3678], ["Si", 0.6667, 0.8333, 0.3678], ["Si", 0.5, 1.0, 0.3678], ["Si", 0.6667, 0.3333, 0.3678], ["Si", 0.8333, 0.6667, 0.3678], ["Si", 0.8333, 0.1667, 0.3678], ["C", 0.1667, 0.6667, 0.3544], ["C", 0.3333, 0.0, 0.3544], ["C", 0.1667, 0.1667, 0.3544], ["C", 0.3333, 0.5, 0.3544], ["C", 0.5, 0.8333, 0.3544], ["C", 0.5, 0.3333, 0.3544], ["C", 0.6667, 0.6667, 0.3544], ["C", 0.8333, 0.0, 0.3544], ["C", 0.6667, 0.1667, 0.3544], ["C", 0.8333, 0.5, 0.3544], ["C", 0.0, 0.8333, 0.3544], ["C", 0.0, 0.3333, 0.3544], ["H", 0.1667, 0.6667, 0.3317], ["H", 0.3333, 0.0, 0.3317], ["H", 0.1667, 0.1667, 0.3317], ["H", 0.3333, 0.5, 0.3317], ["H", 0.5, 0.8333, 0.3317], ["H", 0.5, 0.3333, 0.3317], ["H", 0.6667, 0.6667, 0.3317], ["H", 0.8333, 0.0, 0.3317], ["H", 0.6667, 0.1667, 0.3317], ["H", 0.8333, 0.5, 0.3317], ["H", 0.0, 0.8333, 0.3317], ["H", 0.0, 0.3333, 0.3317], ["Si", 0.9977, 0.5014, 0.0006], ["Si", 0.1603, 0.8327, 0.9994], ["Si", 0.9989, 0.002, 0.9991], ["Si", 0.169, 0.3343, 0.9999], ["Si", 0.3267, 0.6588, 0.9987], ["Si", 0.3374, 0.1699, 0.9977], ["Si", 0.5006, 0.5038, 0.0008], ["Si", 0.6699, 0.837, 0.0004], ["Si", 0.4994, 0.0006, 0.0065], ["Si", 0.6676, 0.3412, 0.0005], ["Si", 0.8335, 0.669, 0.9995], ["Si", 0.8334, 0.1671, 0.9984], ["C", 0.1666, 0.6688, 0.0126], ["C", 0.3315, 0.0005, 0.0122], ["C", 0.17, 0.1676, 0.012], ["C", 0.3323, 0.5004, 0.0141], ["C", 0.4962, 0.8306, 0.0119], ["C", 0.499, 0.3342, 0.0131], ["C", 0.6675, 0.6699, 0.0139], ["C", 0.8333, 0.0032, 0.0137], ["C", 0.6666, 0.17, 0.0125], ["C", 0.8335, 0.5023, 0.014], ["C", 0.9991, 0.8355, 0.0134], ["C", 0.0, 0.3339, 0.0125], ["Si", 0.1663, 0.6666, 0.053], ["Si", 0.3323, 0.0002, 0.0537], ["Si", 0.1678, 0.1672, 0.0526], ["Si", 0.3326, 0.4998, 0.0535], ["Si", 0.4989, 0.8317, 0.0537], ["Si", 0.4992, 0.3335, 0.0532], ["Si", 0.6677, 0.6675, 0.0534], ["Si", 0.8341, 0.0006, 0.0532], ["Si", 0.6674, 0.1678, 0.0538], ["Si", 0.8332, 0.5009, 0.0535], ["Si", 0.9991, 0.8332, 0.0531], ["Si", 0.0001, 0.3329, 0.0529], ["C", 0.1667, 0.5, 0.0667], ["C", 0.3333, 0.8333, 0.0667], ["C", 0.1667, 1.0, 0.0667], ["C", 0.3333, 0.3333, 0.0667], ["C", 0.5, 0.6667, 0.0667], ["C", 0.5, 0.1667, 0.0667], ["C", 0.6667, 0.5, 0.0667], ["C", 0.8333, 0.8333, 0.0667], ["C", 0.6667, 1.0, 0.0667], ["C", 0.8333, 0.3333, 0.0667], ["C", 0.0, 0.6667, 0.0667], ["C", 0.0, 0.1667, 0.0667], ["Si", 0.1667, 0.5, 0.1069], ["Si", 0.3333, 0.8333, 0.1069], ["Si", 0.1667, 1.0, 0.1069], ["Si", 0.3333, 0.3333, 0.1069], ["Si", 0.5, 0.6667, 0.1069], ["Si", 0.5, 0.1667, 0.1069], ["Si", 0.6667, 0.5, 0.1069], ["Si", 0.8333, 0.8333, 0.1069], ["Si", 0.6667, 1.0, 0.1069], ["Si", 0.8333, 0.3333, 0.1069], ["Si", 0.0, 0.6667, 0.1069], ["Si", 0.0, 0.1667, 0.1069], ["C", 0.1667, 0.6667, 0.1202], ["C", 0.3333, 0.0, 0.1202], ["C", 0.1667, 0.1667, 0.1202], ["C", 0.3333, 0.5, 0.1202], ["C", 0.5, 0.8333, 0.1202], ["C", 0.5, 0.3333, 0.1202], ["C", 0.6667, 0.6667, 0.1202], ["C", 0.8333, 0.0, 0.1202], ["C", 0.6667, 0.1667, 0.1202], ["C", 0.8333, 0.5, 0.1202], ["C", 0.0, 0.8333, 0.1202], ["C", 0.0, 0.3333, 0.1202], ["Si", 0.1667, 0.6667, 0.1603], ["Si", 0.3333, 0.0, 0.1603], ["Si", 0.1667, 0.1667, 0.1603], ["Si", 0.3333, 0.5, 0.1603], ["Si", 0.5, 0.8333, 0.1603], ["Si", 0.5, 0.3333, 0.1603], ["Si", 0.6667, 0.6667, 0.1603], ["Si", 0.8333, 0.0, 0.1603], ["Si", 0.6667, 0.1667, 0.1603], ["Si", 0.8333, 0.5, 0.1603], ["Si", 0.0, 0.8333, 0.1603], ["Si", 0.0, 0.3333, 0.1603], ["C", 1.0, 0.5, 0.1735], ["C", 0.1667, 0.8333, 0.1735], ["C", 0.0, 0.0, 0.1735], ["C", 0.1667, 0.3333, 0.1735], ["C", 0.3333, 0.6667, 0.1735], ["C", 0.3333, 0.1667, 0.1735], ["C", 0.5, 0.5, 0.1735], ["C", 0.6667, 0.8333, 0.1735], ["C", 0.5, 1.0, 0.1735], ["C", 0.6667, 0.3333, 0.1735], ["C", 0.8333, 0.6667, 0.1735], ["C", 0.8333, 0.1667, 0.1735], ["Si", 1.0, 0.5, 0.2137], ["Si", 0.1667, 0.8333, 0.2137], ["Si", 0.0, 0.0, 0.2137], ["Si", 0.1667, 0.3333, 0.2137], ["Si", 0.3333, 0.6667, 0.2137], ["Si", 0.3333, 0.1667, 0.2137], ["Si", 0.5, 0.5, 0.2137], ["Si", 0.6667, 0.8333, 0.2137], ["Si", 0.5, 1.0, 0.2137], ["Si", 0.6667, 0.3333, 0.2137], ["Si", 0.8333, 0.6667, 0.2137], ["Si", 0.8333, 0.1667, 0.2137], ["C", 0.1667, 0.6667, 0.2271], ["C", 0.3333, 0.0, 0.2271], ["C", 0.1667, 0.1667, 0.2271], ["C", 0.3333, 0.5, 0.2271], ["C", 0.5, 0.8333, 0.2271], ["C", 0.5, 0.3333, 0.2271], ["C", 0.6667, 0.6667, 0.2271], ["C", 0.8333, 0.0, 0.2271], ["C", 0.6667, 0.1667, 0.2271], ["C", 0.8333, 0.5, 0.2271], ["C", 0.0, 0.8333, 0.2271], ["C", 0.0, 0.3333, 0.2271], ["H", 0.1667, 0.6667, 0.2498], ["H", 0.3333, 0.0, 0.2498], ["H", 0.1667, 0.1667, 0.2498], ["H", 0.3333, 0.5, 0.2498], ["H", 0.5, 0.8333, 0.2498], ["H", 0.5, 0.3333, 0.2498], ["H", 0.6667, 0.6667, 0.2498], ["H", 0.8333, 0.0, 0.2498], ["H", 0.6667, 0.1667, 0.2498], ["H", 0.8333, 0.5, 0.2498], ["H", 0.0, 0.8333, 0.2498], ["H", 0.0, 0.3333, 0.2498], ["Si", 0.5226, 0.5323, 0.6525], ["O", 0.4222, 0.5579, 0.7246], ["O", 0.3019, 0.9686, 0.9216], ["O", 0.9651, 0.2675, 0.6819], ["Si", 0.3205, 0.8215, 0.6282], ["O", 0.484, 0.0901, 0.7704], ["O", 0.7386, 0.098, 0.7831], ["O", 0.8207, 0.1643, 0.9644], ["O", 0.4069, 0.6874, 0.8688], ["O", 0.0762, 0.2359, 0.7996], ["O", 0.7315, 0.82, 0.9121], ["In", 0.2061, 0.1947, 0.6426], ["O", 0.981, 0.6295, 0.8165], ["O", 0.8294, 0.2675, 0.8793], ["Si", 0.4385, 0.4111, 0.9044], ["O", 0.8391, 0.4379, 0.921], ["In", 0.3928, 0.8559, 0.8547], ["O", 0.3335, 0.1575, 0.6167], ["Si", 0.0039, 0.3932, 0.7056], ["O", 0.5584, 0.2, 0.9234], ["O", 0.1847, 0.832, 0.6154], ["O", 0.2728, 0.21, 0.8257], ["O", 0.072, 0.2615, 0.8559], ["In", 0.2278, 0.0341, 0.854], ["O", 0.5644, 0.6021, 0.7743], ["In", 0.8999, 0.8934, 0.8849], ["O", 0.661, 0.5584, 0.7246], ["O", 0.8266, 0.4174, 0.6538], ["O", 0.5681, 0.8654, 0.6945], ["O", 0.3556, 0.164, 0.9628], ["Si", 0.2987, 0.7195, 0.781], ["O", 0.8625, 0.4111, 0.7129], ["In", 0.4465, 0.3629, 0.7137], ["O", 0.4666, 0.6446, 0.658], ["Si", 0.3856, 0.1374, 0.9298], ["Si", 0.682, 0.9433, 0.7195], ["O", 0.6912, 0.6135, 0.6645], ["O", 0.8341, 0.4568, 0.7735], ["O", 0.1495, 0.9783, 0.7523], ["Si", 0.1783, 0.2946, 0.8289], ["O", 0.1893, 0.9323, 0.8111], ["O", 0.5113, 0.4977, 0.6184], ["O", 0.0328, 0.7505, 0.719], ["In", 0.8441, 0.017, 0.9403], ["O", 0.7165, 0.5589, 0.8111], ["O", 0.3212, 0.6819, 0.6143], ["Si", 0.5626, 0.0082, 0.7886], ["O", 0.3341, 0.9281, 0.7239], ["O", 0.2643, 0.7346, 0.8148], ["O", 0.6648, 0.8137, 0.7396], ["Si", 0.9431, 0.1044, 0.6844], ["O", 0.3665, 0.4915, 0.921], ["In", 0.6649, 0.6677, 0.9435], ["O", 0.3124, 0.6318, 0.9636], ["O", 0.436, 0.0681, 0.8658], ["Si", 0.1345, 0.8464, 0.9311], ["O", 0.0376, 0.8997, 0.9155], ["Si", 0.1325, 0.7686, 0.8231], ["Si", 0.9133, 0.5707, 0.6365], ["In", 0.6564, 0.1868, 0.8518], ["O", 0.8313, 0.6673, 0.9653], ["O", 0.6528, 0.3065, 0.6149], ["O", 0.9668, 0.6939, 0.6609], ["O", 0.1903, 0.7538, 0.7634], ["Si", 0.0054, 0.5218, 0.9326], ["O", 0.8362, 0.6411, 0.6149], ["Si", 0.4314, 0.5742, 0.8506], ["O", 0.4612, 0.4684, 0.8721], ["O", 0.3447, 0.2352, 0.9081], ["O", 0.8291, 0.9811, 0.6626], ["O", 0.1649, 0.3263, 0.6176], ["In", 0.8486, 0.5971, 0.6998], ["O", 0.0118, 0.3228, 0.7373], ["In", 0.6073, 0.9273, 0.6507], ["O", 0.6724, 0.3572, 0.9664], ["Si", 0.2478, 0.4837, 0.9439], ["O", 0.7627, 0.3489, 0.8244], ["O", 0.7919, 0.8331, 0.797], ["O", 0.0094, 0.9889, 0.618], ["O", 0.0872, 0.6847, 0.9205], ["O", 0.933, 0.1023, 0.8999], ["O", 0.1004, 0.1195, 0.6806], ["In", 0.8475, 0.8145, 0.6424], ["O", 0.5003, 0.5101, 0.967], ["In", 0.1967, 0.3721, 0.7596], ["O", 0.1545, 0.8424, 0.9653], ["O", 0.0091, 0.9688, 0.8488], ["In", 0.3583, 0.674, 0.69], ["O", 0.9969, 0.0101, 0.9653], ["O", 0.6688, 0.8431, 0.966], ["O", 0.5659, 0.6673, 0.8295], ["Si", 0.6766, 0.3645, 0.9326], ["O", 0.1117, 0.4594, 0.924], ["Si", 0.9125, 0.1814, 0.8721], ["O", 0.6508, 0.134, 0.6603], ["O", 0.3527, 0.8278, 0.6612], ["In", 0.8045, 0.2816, 0.7528], ["In", 0.8768, 0.0346, 0.8111], ["O", 0.2707, 0.5629, 0.7764], ["O", 0.1708, 0.8054, 0.8571], ["Si", 0.664, 0.6708, 0.8026], ["Si", 0.1651, 0.8489, 0.7388], ["O", 0.6744, 0.8322, 0.6176], ["O", 0.4737, 0.9632, 0.6151], ["O", 0.6033, 0.4602, 0.918], ["O", 0.7982, 0.0594, 0.8491], ["O", 0.4179, 0.377, 0.6698], ["Si", 0.7366, 0.257, 0.6376], ["O", 0.996, 0.5104, 0.9665], ["O", 0.8228, 0.1964, 0.6171], ["O", 0.5197, 0.2225, 0.7209], ["O", 0.4703, 0.843, 0.7767], ["O", 0.2942, 0.4646, 0.8308], ["Si", 0.8226, 0.4936, 0.8063], ["Si", 0.5824, 0.6388, 0.7408], ["O", 0.3261, 0.2865, 0.7542], ["O", 0.8543, 0.0427, 0.7145], ["O", 0.1497, 0.5386, 0.6992], ["O", 0.1844, 0.3456, 0.9652], ["Si", 0.4801, 0.071, 0.7338], ["In", 0.2734, 0.1128, 0.7831], ["O", 0.5393, 0.0056, 0.8223], ["O", 0.0072, 0.5325, 0.6148], ["O", 0.6327, 0.0616, 0.7317]]}, "definitions": "The barrier for holes is the channel's valence edge less the insulator's, and that for electrons is the insulator's conduction edge less the channel's. By our own rule, the glass's valence edge passes over one filled level for every 20 anions, which in oxides usually puts it 0.2 to 0.7 eV under the highest, and with nitrogen can put it further. Its conduction edge passes over up to as many empty levels that are spread over fewer than ten atoms.", "run_times": ["r²SCAN and HSE06 on the channel's crystal (8 atoms): 8 s on 16 vCPUs (Intel Xeon).", "melt, quench and vibrations of the glass with PET-MAD, 6 runs (112 atoms): 920 to 2,417 s each on 4 vCPUs (AMD EPYC, Intel Xeon).", "r²SCAN relaxation of the glass in the DFT code, 6 runs (112 atoms): 175 to 340 s each on 16 vCPUs (AMD EPYC, Intel Xeon).", "levels of the glass in the DFT code, once with HSE06 and twice with dielectric-dependent PBE0, 6 runs (112 atoms): 229 to 602 s each on 16 vCPUs (AMD EPYC, Intel Xeon).", "melt and quench of the insulator on the channel with PET-MAD, 10 runs (292 atoms): 1,297 to 2,616 s each on 16 vCPUs (AMD EPYC).", "r²SCAN relaxation of the stack in the DFT code, 10 runs (388 atoms): 229 to 1,146 s each on 16 vCPUs (AMD EPYC, Intel Xeon)."]}